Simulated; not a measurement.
{"formula": "K6FeS4", "space_group": "P6_3mc", "property": "magnetic ground state among collinear orders", "method": {"name": "r²SCAN+rVV10", "program": "dft", "known_error": "On insulators without a U in our tests, it told rightly whether a magnet has a net moment or is an antiferromagnet in 124 of 135, missed measured ordered moments by 0.4 μB on average, and gave an order to 9 of 22 that really have none. Its competing phases and elements may have used any of our builds. Put on one zero, their energies agreed within 0.13 meV per atom in nine of ten, but about one magnetic run in fifty ended in another state."}, "notes": ["The moments are spins alone, and a site's is that within a sphere whose radius is about 0.4 of its atom's shortest bond.", "A label such as S1 counts that element's sites, in the structure's order.", "Without a U, the gap in r²SCAN+rVV10 of a compound with moments on an open d shell can be several times too narrow.", "r²SCAN puts the magnetic metals Cr, Fe and Co too low in energy beside many of their compounds, so this crystal's energy above the hull may be too high."], "caution": "Some of these results are doubtful; see the notes after them.", "structure": {"cell": {"a": 9.743, "c": 7.571}, "sites": [["K", "6c", 0.1468, 0.8532, 0], ["K", "6c", 0.4719, 0.5281, 0.3205], ["Fe", "2b", "1/3", "2/3", 0.7035], ["S", "2b", "1/3", "2/3", 0.022], ["S", "6c", 0.1981, 0.8019, 0.607]], "relaxed_in": "r²SCAN+rVV10", "starting_structure": "a guess, made by putting other elements into another crystal's structure, and relaxing or resizing it with learned potentials"}, "values": {"magnetic_order": "antiferromagnetic", "kind_of_order_is_decided_in_this_method": false, "net_moment_μB_per_formula_unit": 0.0, "site_moments_μB": {"Fe": [3.33, -3.33], "S1": [0.05, -0.05], "S2": [0.05, -0.05]}, "list_of_orders_from_another_structure_or_filling": [{"order": "spins opposed in 2/3 of the Fe–Fe pairs at 6.78 Å", "energy_meV_per_magnetic_atom": -179}, {"order": "spins opposed in 1/3 of the Fe–Fe pairs at 6.78 Å", "energy_meV_per_magnetic_atom": -179}, {"order": "spins opposed in half of the Fe–Fe pairs at 6.78 Å", "energy_meV_per_magnetic_atom": -170}, {"order": "parallel spins", "energy_meV_per_magnetic_atom": 0}, {"order": "the ground state's order (spins opposed in all of the Fe–Fe pairs at 6.78 Å)", "energy_meV_per_magnetic_atom": 0.4}]}, "ground_state": {"method": "r²SCAN+rVV10", "program": "dft", "energy_above_hull_meV_per_atom": 26}, "notes_on_the_results": {"notes": ["The lowest orders lie so close that the rougher and the final runs rank them differently, so the kind of order isn't decided.", "By their coarse meshes of k-points, the list's energies can be several meV off.", "Spins are opposed in all of the Fe–Fe pairs at 6.78 Å and in none at 7.57 Å. The spins form alternating (001) layers, 3.8 Å apart. With its spins parallel, the net moment is 4.00 μB per formula unit, which counts the spin outside the spheres too.", "This is the lowest state found from six collinear starts. The list's distances and energies, per Fe, are from rougher runs with fewer k-points, on the structure to which parallel spins first relaxed. With the two compared states relaxed and with the full k-points, this state lies 1.3 meV per Fe below parallel spins. The order that is lowest in the list ends 14.9 meV per Fe above this one. The list leaves out the state without moments, which lies at +2647. In the list, the states at 0 and +0.4 are metals.", "Parallel spins gain 185 meV per Fe by a distortion that changes the crystal's symmetry, to which an opposed order led, and the comparison allows for that.", "A distortion to a lower symmetry strains the crystal by up to 0.3% and shifts atoms by up to 0.05 Å, which is averaged out in the structure that is given.", "The list is from before parallel spins gained 185 meV per Fe, so its differences hold much of that gain, and aren't couplings of the spins."]}}